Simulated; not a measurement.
{"formula": "(NH4)2CuBr4·2H2O", "space_group": "P4_2/mnm", "property": "band gap", "method": {"name": "HSE06, without phonons or spin–orbit coupling", "program": "dft", "known_error": "In our tests on nine magnetic oxides of copper, HSE06's gap was always wider than the measured one, by 1.4 eV on average."}, "notes": ["The least direct gap is taken within one spin.", "Excitations within a partly filled d shell can absorb light far below this gap.", "The remaining notes are on the crystal's structure and ground state.", "r²SCAN binds monovalent Cu in oxides too weakly against divalent Cu and the metal, by about 0.1 eV for each Cu atom in our test against measurement. So it makes Cu₂O unstable against CuO and Cu, though the real one is stable. r²SCAN binds monovalent Cu in halides too weakly against divalent Cu and the metal, by 0.3 to 0.5 eV for each Cu atom in our tests against measurement. So it makes the real CuCl, CuBr and CuI unstable, and halides with less Cu too stable.", "r²SCAN+rVV10 can choose the wrong magnetic order, or give one to a crystal that really has none."], "values": {"band_gap_eV": 2.81, "gap_type": "between opposite spins", "valence_top_at": "Γ", "conduction_bottom_at": "Γ", "least_direct_gap_eV": 3.07, "least_direct_gap_at": "Γ", "sizes_of_the_largest_moments_within_atomic_spheres_μB": {"Cu": 0.7}}, "structure": {"cell": {"a": 7.852, "c": 8.204}, "sites": [["N", "4d", 0, 0.5, 0.25], ["H", "8j", 0.0716, 0.0716, 0.3055], ["H", "16k", 0.0794, 0.5718, 0.1777], ["Cu", "2a", 0, 0, 0], ["O", "4e", 0, 0, 0.2361], ["Br", "4f", 0.2181, 0.2181, 0], ["Br", "4g", 0.2792, 0.7208, 0]], "relaxed_in": "r²SCAN+rVV10", "starting_structure": "a measured one from the Crystallography Open Database"}, "ground_state": {"method": "r²SCAN+rVV10", "program": "dft", "energy_above_hull_meV_per_atom": 6, "band_gap_eV": 1.2, "magnetic_order": "ferromagnetic"}, "notes_on_the_results": {"notes": ["The valence top is in the majority spin, and the conduction bottom in the other."]}, "run_times": {"this_property": ["HSE06 single point with band energies (42 atoms, 3×3×3 k-mesh, bands at 6 k-points, spin-polarised): 91 s on 16 vCPUs (Intel Xeon)."]}}